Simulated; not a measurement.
{"formula": "PrNi2As2", "space_group": "I4/mmm", "property": "orbital make-up of the electronic states", "method": {"name": "r²SCAN, with Löwdin's projections of the states", "program": "our DFT code", "known_error": "In our tests on 61 crystals, our DFT code and VASP agreed within 0.05 eV on a centre and 1 point on a share nine times in ten, but another choice of orbitals often changes a share by 10 to 60% of itself, and typically moves a centre by 0.1 eV, or by 0.3 for an early metal's d and 0.7 for a metal's p."}, "notes": ["Our DFT code projects the states on free atoms' orbitals, made orthogonal by Löwdin's method, and our own script averages over energy, so counts and shares are approximate.", "A shell's centre is the mean energy of the middle 80% of its filled states, over all its element's atoms, and its marks are the means around their 10% and 90% points. Its count includes its share of the bonds, so a formally empty shell has one too.", "Energies are from the Fermi level, and states are counted down to −12 eV, or −17 for Pr 5d, As 4s and As 4p. A shell may have gaps between its marks, so its centre is a mean and needn't be a level. Weight in a distant band can pull a mark far out, and the centre too.", "Densities of states are of both spins, and are converged to about 5%, except beside narrow peaks and in dips. Those at the Fermi level are averaged over about 0.1 eV, so beside a steep edge they take in its tail.", "The rest of the states lies in shells that aren't named, such as most elements' outer s, or in no orbital, as between the atoms. Most metals' empty p shells aren't projected on, so their neighbours' counts and shares take in part of that weight.", "The d shell of Pr is wide enough to take in part of the neighbours' states, so its weight in the filled states and at the Fermi level can be too high.", "The remaining notes are on the crystal's structure and ground state.", "A real form can lie above another if it is made at high pressure or temperature. DFT can also misrank two forms, as r²SCAN puts rutile above anatase, and hcp Co above bcc.", "Pr is calculated as trivalent, with its 4f electrons held in the core, so their moment and levels are left out. Its PAW file is pslibrary's, regenerated with an added f projector that was set by agreement with VASP."], "caution": "The crystal's structure or ground state is in some doubt; see the notes after the results.", "structure": {"cell": {"a": 4.099, "c": 10.04}, "sites": [["Pr", "2a", 0, 0, 0], ["Ni", "4d", 0, 0.5, 0.25], ["As", "4e", 0, 0, 0.365]], "relaxed_in": "r²SCAN", "starting_structure": "a calculated one from the Materials Project"}, "values": {"filled_shells": {"Pr 5d": {"electrons_per_atom": 2.4, "centre_eV": -3.04, "lower_mark_eV": null, "upper_mark_eV": -0.5}, "Ni 3d": {"electrons_per_atom": 8.9, "centre_eV": -2.11, "lower_mark_eV": -4.0, "upper_mark_eV": -0.8}, "As 4s": {"electrons_per_atom": 1.6, "centre_eV": -12.21, "lower_mark_eV": -13.2, "upper_mark_eV": -7.9}, "As 4p": {"electrons_per_atom": 3.7, "centre_eV": -4.57, "lower_mark_eV": -6.4, "upper_mark_eV": -1.8}}, "states_at_the_fermi_level_per_eV_per_atom": 0.39, "mean_states_per_eV_per_atom_in_ranges_from_the_fermi_level": {"−1.5 to 0 eV": 0.79, "−0.3 to 0 eV": 0.41, "0 to 0.3 eV": 0.4, "0 to 1.5 eV": 0.36}, "shares_at_the_fermi_level_percent": {"Ni 3d": 47, "As 4p": 24, "Pr 5d": 20, "As 4s": 3, "the rest": 6}, "states_at_the_fermi_level_per_eV_per_atom_of_its_element": {"Pr 5d": 0.4, "Ni 3d": 0.46, "As 4s": 0.032, "As 4p": 0.24}}, "ground_state": {"method": "r²SCAN", "program": "our DFT code", "energy_above_hull_meV_per_atom": 22, "magnetic_order_without_4f_moments": "none"}, "notes_on_the_results": {"notes": ["Part of Pr 5d lies far down, among the s bands, which pull its lower mark down to −9.3 eV, so that isn't given as a value.", "Within 1.5 eV of the Fermi level the density of states, per eV and atom and averaged over about 0.1 eV, is highest (1.90) at −0.80 eV. It stays above half of that from −0.97 to −0.63 eV. Within 1.5 eV of the Fermi level it is lowest (0.25) at +1.40 eV.", "The remaining notes are on the crystal's structure and ground state.", "The crystal lies 22 meV per atom above another structure of this formula, one from the Materials Project in space group P4/nmm."]}, "run_times": {"this_property": ["Our DFT code, r²SCAN single point with density of states (5 atoms, 9×9×9 k-mesh, 17×17×17 k-mesh for the density of states): 33 s on 4 vCPUs (AMD EPYC)."]}}